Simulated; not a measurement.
{"formula": "Sc3MgAl2", "space_group": "P4/mmm", "property": "relaxed structure and formation energy", "method": {"name": "r²SCAN", "program": "dft", "known_error": "On alloys and other crystals with few anions or none in our tests, it missed measured formation enthalpies by 0.05 eV per atom and volumes by 1.5% on average. Its competing phases and elements may have used any of our builds. Put on one zero, their energies agreed within 0.13 meV per atom in nine of ten, but about one magnetic run in fifty ended in another state."}, "notes": ["The hull is built from a list of measured and predicted phases of these elements, in the same method. Most of those were relaxed by a learned potential and then loosely by DFT, which in a few left the potential's cell as it was.", "In our tests the cohesive energies of 22 transition metals missed by 0.4 eV per atom on average, and a compound carries its elements' errors in proportion.", "The states at the Fermi level are averaged over about 0.1 eV.", "A label such as Sc1 counts that element's sites, in the structure's order.", "The formation energy is relative to hcp Sc (ferromagnetic in r²SCAN, unlike the real metal; the moments lower that metal by about 40 meV per Sc atom), hcp Mg and fcc Al."], "structure": {"cell": {"a": 3.43, "c": 10.423}, "sites": [["Sc", "1a", 0, 0, 0], ["Sc", "2g", 0, 0, 0.3198], ["Mg", "1d", 0.5, 0.5, 0.5], ["Al", "2h", 0.5, 0.5, 0.1618]], "relaxed_in": "r²SCAN", "before_relaxation": {"source": "a calculated one from the Alexandria database", "space_group": "P4/mmm", "cell": {"a": 3.326, "c": 11.141}, "sites": [["Sc", "1a", 0, 0, 0], ["Sc", "2g", 0, 0, 0.3164], ["Mg", "1d", 0.5, 0.5, 0.5], ["Al", "2h", 0.5, 0.5, 0.1606]]}}, "values": {"formation_energy_eV_per_atom": -0.34, "energy_above_hull_meV_per_atom": 30, "cohesive_energy_eV_per_atom": 3.84, "band_gap_eV": 0.0, "states_at_fermi_level_per_eV_per_atom": 0.59, "unenhanced_sommerfeld_coefficient_mJ_per_K2_per_mol_of_atoms": 1.39, "density_g_per_cm3": 2.89, "volume_Å3_per_atom": 20.44, "magnetic_order": "none", "dimensions_of_bonding": 3, "is_polar": false, "nearest_neighbours_Å": {"Sc–Al": 2.93, "Sc–Mg": 3.07}, "neighbours": {"Sc1": "8 Al at 2.95 Å and 6 Sc (2 at 3.33 and 4 at 3.43 Å)", "Sc2": "4 Al at 2.93 Å, 4 Mg at 3.07 Å and 5 Sc (1 at 3.33 and 4 at 3.43 Å)", "Mg": "8 Sc at 3.07 Å and 4 Mg at 3.43 Å", "Al": "8 Sc (4 at 2.93 and 4 at 2.95 Å)"}, "shortest_distances_of_other_pairs_Å": {"Al–Al": 3.37, "Mg–Al": 3.53}, "lowest_mixture_of_other_formulas": [{"formula": "Sc10Mg3Al7", "space_group": "C2/m", "share_of_atoms": 0.833, "formation_energy_eV_per_atom": -0.377, "structure_is_from": "our own calculations"}, {"formula": "Sc2MgAl", "space_group": "Fm-3m", "share_of_atoms": 0.167, "formation_energy_eV_per_atom": -0.3, "structure_is_from": "the Materials Project"}], "energy_above_that_mixture_meV_per_atom": 24}, "notes_on_the_results": {"notes": ["DFT reaches this structure both by itself and after a learned potential has taken the relaxation's first steps. No distortion of lower symmetry was looked for, except any that an order of spins or orbitals brings, so the crystal may be unstable against one.", "The crystal lies 30 meV per atom above another structure of this formula, one from our own calculations in space group P-3m1. That structure has a formation energy of −0.370 eV per atom and 20.4 Å³ per atom, and is listed with 6 atoms in its primitive cell. On its own mesh of k-points, that structure's gap is zero in r²SCAN.", "No lower state came from starting with parallel or opposed spins."]}, "run_times": {"relaxation_and_ground_state": ["The learned potential PET-MAD, first guess at the structure, which DFT may not use (6 atoms): 15 s on 4 vCPUs (AMD EPYC).", "r²SCAN single point, 12 runs: from 6 s (6 atoms, 256 k-points, light settings) to 22 s (12 atoms, 128 k-points, spin-polarised, light settings) on 4 vCPUs (AMD EPYC), summing to 2.6 min.", "r²SCAN relaxation, 2 runs (6 atoms): 9 s (128 k-points, 5 steps) and 13 s (324 k-points, 6 steps) on 4 vCPUs (AMD EPYC).", "r²SCAN single point with band energies (6 atoms, 384 k-points, bands at 196 k-points): 11 s on 4 vCPUs (AMD EPYC).", "Together these used 14 vCPU-minutes."]}}